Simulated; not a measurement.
{"formula": "C15H23NO", "space_group": "C2", "property": "spin–orbit splittings at the band edges", "method": {"name": "r²SCAN with spin–orbit coupling", "program": "dft", "known_error": "In our tests on 11 semiconductors with no atom heavier than tellurium, r²SCAN's split-off energies were typically 5% under the measured ones (in Carrier and Wei, arXiv:cond-mat/0403409), while its gaps are usually too narrow, and its spin splittings have had only one test against measurement (Sakano et al., arXiv:1205.3005)."}, "notes": ["The bands, and so the gap, were made self-consistent with spin–orbit coupling, with no atom moved.", "Coordinates of k are in the reciprocal axes of the conventional cell.", "The remaining notes are on the crystal's structure and ground state.", "In a crystal of molecules, the gap in r²SCAN+rVV10 was typically 35 to 45% narrower than by G₀W₀ in our tests."], "structure": {"cell": {"a": 15.991, "b": 5.78, "c": 14.488, "beta": 95.82}, "sites": [["C", "4c", 0.0288, -0.0047, 0.2134], ["C", "4c", 0.065, 0.0478, 0.3847], ["C", "4c", 0.0784, 0.3778, 0.2758], ["C", "4c", 0.0871, 0.1159, 0.2884], ["C", "4c", 0.1022, 0.4572, 0.9253], ["C", "4c", 0.1091, 0.6279, 0.5954], ["C", "4c", 0.1323, 0.2437, 0.9584], ["C", "4c", 0.1472, 0.5849, 0.8658], ["C", "4c", 0.176, 0.2517, 0.6483], ["C", "4c", 0.1906, 0.4916, 0.6108], ["C", "4c", 0.2077, 0.1591, 0.9316], ["C", "4c", 0.2224, 0.5, 0.838], ["C", "4c", 0.2307, 0.1395, 0.2258], ["C", "4c", 0.2523, 0.2867, 0.8717], ["C", "4c", 0.2447, 0.1338, 0.3297], ["H", "4c", 0.0004, 0.0958, 0.3937], ["H", "4c", 0.0358, 0.0555, 0.7851], ["H", "4c", 0.0143, 0.4279, 0.2867], ["H", "4c", 0.0308, 0.8083, 0.2235], ["H", "4c", 0.0432, 0.5245, 0.9449], ["H", "4c", 0.0478, 0.034, 0.1447], ["H", "4c", 0.0719, 0.8611, 0.3947], ["H", "4c", 0.0609, 0.5259, 0.5551], ["H", "4c", 0.0867, 0.6744, 0.6616], ["H", "4c", 0.1069, 0.1358, 0.4378], ["H", "4c", 0.0973, 0.1428, 0.0046], ["H", "4c", 0.0887, 0.4309, 0.2054], ["H", "4c", 0.121, 0.4753, 0.3252], ["H", "4c", 0.1187, 0.787, 0.5573], ["H", "4c", 0.1239, 0.7518, 0.8405], ["H", "4c", 0.1408, 0.2587, 0.7088], ["H", "4c", 0.14, 0.1512, 0.5943], ["H", "4c", 0.1893, 0.7218, 0.1505], ["H", "4c", 0.2317, -0.006, 0.9578], ["H", "4c", 0.2134, 0.3111, 0.1989], ["H", "4c", 0.2336, 0.2992, 0.3623], ["H", "4c", 0.2357, 0.1652, 0.6684], ["H", "4c", 0.2507, 0.822, 0.4821], ["O", "4c", 0.2212, 0.4704, 0.5202], ["N", "4c", 0.1724, 0.0225, 0.2806]], "relaxed_in": "r²SCAN+rVV10", "starting_structure": "a measured one from the Crystallography Open Database"}, "values": {"r²SCAN_gap_without_the_coupling_eV": 4.14, "r²SCAN_gap_with_the_coupling_eV": 4.14, "valence_top_at": "near k = (1, 0, −0.17)", "conduction_bottom_at": "near k = (0, 0.5, 0.5)", "valence_spin_splitting_meV": 0, "valence_spin_splitting_coefficient_α_eV_Å": "under 0.05", "conduction_spin_splitting_meV": 0}, "ground_state": {"method": "r²SCAN+rVV10", "program": "dft", "energy_above_hull_meV_per_atom": 131, "magnetic_order": "none"}, "notes_on_the_results": {"notes": ["Without the coupling, neither edge is a threefold level that lies clear of the other bands, so no split-off energy is given.", "Spins at the valence edge: the band's two branches lie within 1 meV of each other. Near the zone-boundary point k = (1, 0, 0) they have no splitting that is linear in k, or one with a coefficient under 0.05 eV Å.", "Spins at the conduction edge: the band's two branches lie within 1 meV of each other. The edge lies 0.197 Å⁻¹ from the zone-boundary point k = (0.5, 0.5, −0.5), where time reversal makes them meet, and 6.2 meV lower than the band there. That is more than the splitting, so the edge has been moved by something else, and no linear coefficient describes it.", "The remaining notes are on the crystal's structure and ground state.", "Its volume ends 7% smaller than in the measured structure from which it began. The calculation leaves out thermal and zero-point expansion."]}, "run_times": {"this_property": ["r²SCAN single point, 2 runs (80 atoms): 14 s (16 k-points) and 43 s (80 k-points) on 16 vCPUs (Intel Xeon).", "r²SCAN single point with band energies, 2 runs (80 atoms, 16 k-points): 28 s (bands at 25 k-points) and 45 s (bands at 39 k-points) on 16 vCPUs (Intel Xeon).", "r²SCAN+SOC single point with band energies (80 atoms, 16 k-points, with a search for the band edges over many further k-points): 3.6 min on 16 vCPUs (Intel Xeon).", "Together these used 93 vCPU-minutes."]}}